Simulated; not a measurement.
{"material": "amorphous SiO₂/largely crystalline HfO₂ with an oxide layer of 75% Ga and 25% Te", "family": "dipole layers between amorphous silica and largely crystalline hafnia", "design": {"dopant": "Te", "codopant": "Ga", "share": 75}, "added_cations_1e14_per_cm2": {"Ga": 5.44, "Te": 1.81}, "method": "Learned potentials made this structure. NEP89 quenched the two films, and PET-MAD relaxed them, and then, with every mass set to 25 u, melted the middle of the stack at 5000 K, held it at 3200 K for 4.5 ps, cooled it to 1400 K in 9 ps and then to 100 K, and relaxed it. r²SCAN at 500 eV (PAW, Γ point, dipole correction) then relaxed it for up to 12 steps, towards 0.12 eV/Å. Atoms tagged 0 stayed where the potentials put them, and those tagged 2 moved as one body. The undoped stacks' and crystalline oxides' values were calculated beforehand in the DFT code, with the same PAW files. A threshold shift is the vacuum step of a blank, which is the same stack with a layer of HfO₂, less this stack's.", "check_against_measurements": "This method missed its check: for six elements, differences between mean shifts were 0.32 V off, where 0.25 was allowed and predicting no change gives 0.44. That supports a large change's direction, and not its size. The other quantities are unchecked. No measured shift was compared for Ga. No measured shift was compared for Te.", "limits": "There is no silicon channel, gate metal or fixed charge, and the layer was put at the interface by hand. The potentials have no explicit long-range electrostatics. PET-MAD's energies favour large dipoles more than r²SCAN's do, so it probably exaggerates differences between layers. The slab's free faces can set its gap. The melt's height is fixed by an assumed volume for each oxide, which the added thickness mostly repeats.", "note": "This is one small glass. Its step scatters from glass to glass by 0.6 to 1.2 V, depending on the layer, so only the mean of many is a prediction. A state's shares are as the DFT code divides it among the atoms, and another division would give other shares.", "zero_of_the_shifts": "The blank only adds HfO₂ to HfO₂, which should shift nothing, yet its vacuum step lies 0.26 ± 0.05 V from that of the stack with no layer, for an unknown cause. So the zero of these shifts is unsure by about that much, and those from the blank were mostly more negative than the measured ones. This layer's mean shift is negative from the blank and positive from the stack with no layer, so the calculation doesn't show which way it moves a threshold.", "threshold_shift_of_all_cells_V": {"mean": -0.071, "standard_error": 0.067, "cells": 128, "mean_from_the_stack_with_no_layer": 0.193}, "r2SCAN": {"vacuum_step_hafnia_less_silica_eV": -1.118, "slab_gap_eV": 3.161, "highest_filled_state_shares": {"O": 0.96, "Si": 0.0, "Hf": 0.04, "Ga": 0.0, "Te": 0.0}, "lowest_empty_state_shares": {"O": 0.46, "Si": 0.01, "Hf": 0.06, "Ga": 0.02, "Te": 0.46}, "threshold_shift_V": -0.527, "largest_force_left_eV_per_angstrom": 0.095, "dopants": {"Ga": {"effective_coordination_number": 4.13, "oxygen_bond_angstrom": 1.864, "share_of_its_oxygens_on_Si": 0.33, "share_of_its_oxygens_on_Hf": 0.62}, "Te": {"effective_coordination_number": 3.35, "oxygen_bond_angstrom": 1.929, "share_of_its_oxygens_on_Si": 0.14, "share_of_its_oxygens_on_Hf": 0.86}}, "Si_O_Si_bridges": 42, "oxygens_on_one_Si": 12, "O_O_bonds": 0}, "structure_from_the_learned_potentials": {"cell_angstrom": [10.5, 10.5, 29.0], "elements": "O Si Si O O Si Si O O Si O O Si O O O O O Si O O O O O O O O O Si O O Si O O O Si Si O O O Si O O O Si O O Si O O Si Si Si O Si O O O O Si O O Si Si Si O Si Si O O O O O O Hf O Hf Hf O O O O Hf Hf O Hf O O O O O O Hf Hf O O Hf Hf O O Hf O O Hf Hf O O O O Hf Hf O O Hf O O Hf O O O O O Hf O O Hf O Hf O Hf O O O O Hf O O O Hf O O O O Hf O O O Ga O Te Ga O O O O Ga Ga O Ga O O O Ga Te O", "tags": "011101000001011010001111010101010000000011110111101000111001010111011001112211222121221112221211221122122221111211211122121212111222221211221121111111111111111111111", "positions_angstrom": [[0.079, 10.281, 7.782], [5.808, 10.112, 14.613], [7.152, 5.8, 10.902], [0.822, 3.607, 9.906], [1.404, 2.57, 7.579], [6.938, 3.111, 9.284], [5.028, 10.358, 7.147], [2.867, 2.865, 5.468], [10.083, 4.404, 7.802], [9.795, 4.608, 6.191], [2.537, 8.238, 8.551], [7.147, 0.501, 14.226], [1.362, 2.436, 5.957], [7.818, 6.34, 16.627], [4.344, 0.178, 11.18], [9.0, 10.304, 5.623], [8.792, 5.456, 11.334], [5.268, 10.115, 8.726], [1.043, 3.939, 8.378], [8.203, 4.44, 5.84], [8.669, 9.102, 9.199], [2.616, 3.407, 11.645], [1.587, 1.182, 10.934], [0.776, 9.167, 10.212], [4.459, 1.349, 6.843], [0.2, 10.267, 12.639], [0.972, 0.906, 5.567], [4.994, 3.911, 12.01], [0.024, 10.211, 6.145], [10.496, 2.954, 12.226], [4.045, 9.175, 6.614], [3.818, 9.725, 12.397], [6.815, 3.069, 7.623], [0.403, 8.743, 5.624], [2.076, 5.134, 7.984], [9.358, 0.05, 8.835], [3.682, 5.298, 8.206], [0.218, 3.483, 5.43], [10.279, 6.094, 5.741], [7.656, 1.917, 5.504], [3.694, 4.55, 11.34], [0.89, 7.083, 12.7], [8.375, 2.876, 9.974], [4.792, 0.648, 15.298], [0.621, 7.326, 6.364], [3.885, 5.133, 9.826], [5.114, 9.411, 13.318], [5.606, 0.326, 10.152], [6.801, 9.913, 10.795], [2.228, 7.192, 6.153], [1.16, 10.29, 13.974], [4.264, 2.882, 6.315], [7.805, 0.562, 6.369], [8.265, 0.832, 7.914], [0.471, 0.016, 11.066], [5.956, 1.901, 9.857], [6.617, 4.646, 9.875], [6.435, 10.212, 6.364], [4.238, 3.925, 7.572], [2.203, 7.057, 11.71], [4.31, 6.599, 7.452], [1.45, 6.745, 10.298], [3.308, 7.849, 7.162], [1.241, 2.748, 11.21], [1.123, 7.922, 9.212], [9.719, 0.684, 10.263], [7.058, 3.302, 6.052], [7.803, 8.655, 10.505], [3.164, 5.85, 12.203], [5.545, 3.432, 5.435], [0.199, 7.421, 7.948], [8.743, 8.332, 11.786], [2.772, 7.426, 15.196], [2.135, 4.898, 19.079], [4.26, 3.815, 22.044], [0.378, 3.818, 23.518], [5.337, 9.061, 19.38], [5.847, 4.466, 13.662], [5.676, 5.57, 21.561], [3.146, 5.565, 21.756], [2.82, 0.314, 23.567], [3.98, 3.77, 14.583], [6.924, 2.064, 23.144], [3.25, 5.378, 15.631], [8.397, 5.565, 21.756], [6.925, 9.063, 23.144], [4.472, 0.328, 19.941], [6.937, 10.377, 19.221], [3.914, 6.7, 17.225], [8.069, 7.313, 23.568], [5.629, 3.818, 23.516], [5.673, 2.068, 21.559], [4.515, 2.433, 16.118], [1.675, 9.062, 23.146], [4.158, 9.203, 17.74], [7.754, 3.977, 19.088], [1.675, 5.564, 23.147], [4.261, 7.315, 22.045], [6.682, 7.796, 18.427], [3.722, 4.182, 17.122], [1.674, 2.064, 23.144], [0.379, 0.318, 23.518], [3.111, 8.391, 11.759], [9.512, 3.815, 22.044], [9.511, 7.316, 22.044], [0.378, 7.319, 23.52], [0.424, 2.068, 21.561], [1.162, 9.846, 17.475], [10.055, 3.966, 19.88], [3.943, 5.591, 18.969], [7.879, 6.083, 18.666], [3.147, 9.064, 21.756], [6.438, 3.02, 15.224], [0.46, 5.713, 19.481], [8.07, 0.313, 23.567], [0.562, 2.283, 17.767], [2.57, 8.363, 17.022], [5.894, 5.354, 18.32], [2.819, 7.312, 23.569], [3.146, 2.066, 21.755], [8.99, 3.722, 15.986], [8.396, 9.065, 21.756], [5.974, 7.167, 16.498], [2.821, 3.814, 23.57], [5.284, 5.92, 15.045], [9.51, 0.316, 22.043], [9.65, 10.424, 19.582], [3.472, 1.81, 19.163], [0.802, 9.01, 14.913], [4.26, 0.315, 22.043], [5.628, 0.319, 23.517], [0.426, 5.569, 21.562], [8.397, 2.066, 21.754], [5.628, 7.318, 23.52], [0.984, 9.525, 19.528], [0.425, 9.068, 21.56], [7.756, 3.362, 13.119], [3.038, 1.497, 17.206], [6.925, 5.564, 23.146], [5.675, 9.068, 21.561], [1.07, 5.603, 15.622], [1.589, 7.665, 18.735], [8.071, 3.814, 23.569], [9.442, 3.232, 18.046], [6.575, 5.883, 12.413], [0.944, 1.068, 14.945], [4.309, 7.349, 19.932], [8.929, 3.533, 11.551], [8.362, 1.5, 17.517], [8.397, 10.222, 18.129], [1.309, 1.055, 16.718], [6.236, 8.879, 15.602], [7.048, 7.238, 10.158], [4.371, 3.674, 19.86], [5.354, 2.157, 17.967], [0.944, 7.202, 14.576], [9.437, 6.845, 12.519], [2.679, 10.357, 13.363], [9.559, 5.479, 15.843], [9.521, 6.606, 14.349], [1.984, 0.6, 19.736], [9.335, 7.08, 19.819], [6.044, 3.517, 18.92], [8.106, 2.192, 14.694], [9.773, 5.38, 17.796]]}, "structure_after_r2SCAN": {"cell_angstrom": [10.5, 10.5, 29.0], "elements": "O Si Si O O Si Si O O Si O O Si O O O O O Si O O O O O O O O O Si O O Si O O O Si Si O O O Si O O O Si O O Si O O Si Si Si O Si O O O O Si O O Si Si Si O Si Si O O O O O O Hf O Hf Hf O O O O Hf Hf O Hf O O O O O O Hf Hf O O Hf Hf O O Hf O O Hf Hf O O O O Hf Hf O O Hf O O Hf O O O O O Hf O O Hf O Hf O Hf O O O O Hf O O O Hf O O O O Hf O O O Ga O Te Ga O O O O Ga Ga O Ga O O O Ga Te O", "tags": "011101000001011010001111010101010000000011110111101000111001010111011001112211222121221112221211221122122221111211211122121212111222221211221121111111111111111111111", "positions_angstrom": [[0.079, 10.281, 7.782], [5.972, 10.16, 14.43], [7.25, 5.827, 10.803], [0.855, 3.604, 9.908], [1.404, 2.57, 7.579], [6.992, 3.116, 9.264], [5.028, 10.358, 7.147], [2.867, 2.865, 5.468], [10.083, 4.404, 7.802], [9.795, 4.608, 6.191], [2.537, 8.238, 8.551], [7.276, 0.571, 13.994], [1.362, 2.436, 5.957], [7.939, 6.408, 16.401], [4.375, 0.214, 11.133], [9.0, 10.304, 5.623], [8.908, 5.499, 11.19], [5.268, 10.115, 8.726], [1.043, 3.939, 8.378], [8.203, 4.44, 5.84], [8.68, 9.096, 9.145], [2.731, 3.331, 11.568], [1.613, 1.15, 10.875], [0.779, 9.13, 10.206], [4.459, 1.349, 6.843], [0.236, 10.251, 12.604], [0.972, 0.906, 5.567], [5.111, 3.95, 11.894], [0.024, 10.211, 6.145], [10.584, 2.959, 12.202], [4.045, 9.175, 6.614], [3.905, 9.691, 12.307], [6.815, 3.069, 7.623], [0.403, 8.743, 5.624], [2.076, 5.134, 7.984], [9.358, 0.05, 8.835], [3.682, 5.298, 8.206], [0.218, 3.483, 5.43], [10.279, 6.094, 5.741], [7.656, 1.917, 5.504], [3.755, 4.535, 11.304], [0.958, 7.193, 12.568], [8.447, 2.881, 9.909], [4.945, 0.693, 15.107], [0.621, 7.326, 6.364], [3.92, 5.17, 9.812], [5.225, 9.4, 13.194], [5.642, 0.352, 10.122], [6.838, 9.941, 10.752], [2.228, 7.192, 6.153], [1.243, 10.308, 13.889], [4.264, 2.882, 6.315], [7.805, 0.562, 6.369], [8.265, 0.832, 7.914], [0.491, -0.006, 11.034], [6.009, 1.919, 9.844], [6.695, 4.666, 9.805], [6.435, 10.212, 6.364], [4.238, 3.925, 7.572], [2.292, 7.045, 11.626], [4.31, 6.599, 7.452], [1.508, 6.699, 10.24], [3.308, 7.849, 7.162], [1.32, 2.717, 11.183], [1.132, 7.898, 9.2], [9.724, 0.664, 10.267], [7.058, 3.302, 6.052], [7.813, 8.674, 10.45], [3.165, 5.797, 12.193], [5.545, 3.432, 5.435], [0.199, 7.421, 7.948], [8.762, 8.368, 11.72], [2.913, 7.466, 14.924], [2.278, 5.014, 18.81], [4.442, 3.978, 21.758], [0.56, 3.98, 23.233], [5.49, 9.222, 19.092], [5.986, 4.488, 13.539], [5.858, 5.733, 21.276], [3.328, 5.728, 21.47], [3.002, 0.476, 23.281], [4.126, 3.804, 14.391], [7.106, 2.227, 22.859], [3.38, 5.425, 15.412], [8.579, 5.728, 21.471], [7.107, 9.226, 22.859], [4.634, 0.481, 19.655], [7.106, 10.503, 18.919], [4.008, 6.793, 16.974], [8.251, 7.476, 23.283], [5.811, 3.981, 23.231], [5.855, 2.23, 21.273], [4.666, 2.476, 15.922], [1.857, 9.225, 22.86], [4.318, 9.277, 17.442], [7.873, 4.111, 18.826], [1.856, 5.726, 22.861], [4.443, 7.478, 21.76], [6.853, 7.918, 18.193], [3.883, 4.261, 16.908], [1.856, 2.227, 22.859], [0.561, 0.48, 23.232], [3.255, 8.339, 11.639], [9.694, 3.978, 21.759], [9.693, 7.479, 21.759], [0.56, 7.482, 23.235], [0.606, 2.231, 21.275], [1.321, 9.979, 17.249], [10.188, 4.116, 19.623], [4.069, 5.745, 18.738], [8.028, 6.218, 18.444], [3.329, 9.227, 21.471], [6.603, 3.052, 15.09], [0.615, 5.848, 19.204], [8.252, 0.476, 23.282], [0.726, 2.44, 17.588], [2.699, 8.479, 16.726], [6.018, 5.519, 18.059], [3.001, 7.474, 23.283], [3.328, 2.229, 21.47], [9.138, 3.779, 15.761], [8.578, 9.228, 21.471], [6.091, 7.236, 16.299], [3.002, 3.977, 23.284], [5.422, 5.969, 14.859], [9.692, 0.478, 21.758], [9.815, 10.56, 19.296], [3.593, 1.966, 18.94], [0.945, 9.038, 14.866], [4.442, 0.478, 21.758], [5.81, 0.482, 23.232], [0.608, 5.732, 21.276], [8.579, 2.229, 21.469], [5.81, 7.481, 23.234], [1.151, 9.632, 19.264], [0.607, 9.231, 21.275], [7.888, 3.396, 12.978], [3.171, 1.595, 16.992], [7.107, 5.726, 22.86], [5.857, 9.231, 21.276], [1.195, 5.638, 15.426], [1.738, 7.774, 18.45], [8.252, 3.976, 23.283], [9.561, 3.327, 17.822], [6.711, 5.918, 12.322], [1.046, 1.138, 14.776], [4.458, 7.521, 19.656], [9.062, 3.578, 11.441], [8.53, 1.576, 17.236], [8.572, 10.306, 17.863], [1.432, 1.194, 16.539], [6.444, 8.951, 15.419], [7.077, 7.26, 10.073], [4.524, 3.838, 19.604], [5.499, 2.263, 17.751], [1.059, 7.244, 14.426], [9.521, 6.896, 12.383], [2.749, 10.296, 13.262], [9.67, 5.541, 15.644], [9.623, 6.68, 14.196], [2.149, 0.701, 19.504], [9.51, 7.247, 19.537], [6.162, 3.676, 18.639], [8.254, 2.226, 14.525], [9.903, 5.48, 17.554]]}, "run_times": ["melt and quench of 2 cells with the learned potential PET-MAD, 64 runs (165 atoms): 2,039 to 6,008 s each on 4 vCPUs (AMD EPYC, Intel Xeon).", "r²SCAN relaxation, 128 runs (165 atoms): 120 to 684 s each on 16 vCPUs (AMD EPYC, Intel Xeon).", "HSE06 single point, 4 runs (165 atoms): 611 to 783 s each on 16 vCPUs (AMD EPYC)."]}